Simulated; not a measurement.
{"formula": "RbUCl4", "space_group": "C2/c", "property": "band gap", "method": {"name": "HSE06, without phonons or spin–orbit coupling", "program": "dft", "known_error": "We have no test on such magnets, and in our tests on four magnetic dioxides of actinides HSE06 missed the measured gap by 0.3 eV on average."}, "notes": ["HSE06's band edges were sought on its k-mesh, at points where the ground state's bands lie at or near their edges, and where its own levels pointed to a narrower gap. So a place that symmetry doesn't fix is usually taken from those bands, and is only rough.", "HSE06 with spin–orbit coupling isn't set up here for magnets.", "Spin–orbit coupling, which is left out, splits a partly filled f shell, and may change this gap markedly.", "Coordinates of k are in the reciprocal axes of the conventional cell.", "The remaining notes are on the crystal's structure and ground state.", "The ground state's moments on uranium are the spins alone, without the orbital moments that spin–orbit coupling brings. The real moments on uranium, and their order, may be quite different, or they may vanish.", "The ground state's two gaps alone don't show whether spin–orbit coupling has inverted the bands.", "r²SCAN+U can choose the wrong magnetic order, or give one to a crystal that really has none."], "caution": "The crystal's structure or ground state is in some doubt; see the notes after the results.", "structure": {"cell": {"a": 8.258, "b": 14.047, "c": 6.854, "beta": 103.13}, "sites": [["Rb", "4e", 0, 0.1444, 0.25], ["U", "4e", 0, 0.4985, 0.25], ["Cl", "8f", 0.0869, 0.3436, 0.5264], ["Cl", "8f", 0.2251, 0.0506, 0.9283]], "relaxed_in": "r²SCAN+U (U = 1 eV on uranium)", "starting_structure": "a calculated one from the Alexandria database"}, "values": {"band_gap_eV": 0.89, "gap_type": "direct", "valence_top_at": "near k = (0.6, 0, −0.01)", "conduction_bottom_at": "near k = (0.6, 0, −0.01)", "least_direct_gap_eV": 0.89, "band_gap_with_spin_orbit_eV": null, "sizes_of_the_largest_moments_within_atomic_spheres_μB": {"U": 2.59}}, "ground_state": {"method": "r²SCAN+U", "program": "dft", "energy_above_hull_meV_per_atom": 86, "band_gap_eV": 0.39, "band_gap_with_spin_orbit_eV": 0.56, "magnetic_order": "ferromagnetic", "kind_of_order_is_decided_in_this_method": false}, "notes_on_the_results": {"notes": ["Both edges belong to the majority spin.", "The conduction bands are as low at the zone-boundary point k = (0.5, 0.5, 0), to within 0.01 eV.", "The remaining notes are on the crystal's structure and ground state.", "The magnetic order is undecided, since the lowest states are too close to rank with confidence."]}, "run_times": {"this_property": ["HSE06 single point with band energies, 2 runs (12 atoms, 3×3×3 k-mesh, bands at 7 k-points, spin-polarised): 4.5 to 7.3 min each on 16 vCPUs.", "PBEsol+U single point, 3 runs (12 atoms, 6 k-points, spin-polarised): 12 s to 1.7 min each on 4 vCPUs (Intel Xeon), summing to 2.4 min.", "PBEsol+U search for the lowest filling of the orbitals (12 atoms, 6 k-points, spin-polarised, light settings): 2.3 min on 4 vCPUs (Intel Xeon).", "Together these used 3.5 vCPU-hours."]}}